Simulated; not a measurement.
{"title": "Oxidant's insertion, on hydroxylated α-Al₂O₃(0001), with 15.3 bridging OH per nm²: first AlMe₂Cl monomer binds at O–H and loses Me as CH₄; and in this step N₂O puts one oxygen into the grafted atom's bond to Me", "sort": "oxidant's insertion", "process": "Steps of this sort occur in a co-reactant's half-cycle of atomic layer deposition. These molecules and this surface are one of many combinations that were calculated for comparison, and need not be a working process.", "equation": "O–AlMeCl* + N₂O → O–AlCl(OMe)* + N₂", "notation": "A star marks what is bound to the surface. The atoms before a grafted atom count the surface's hydrogens that its ligands have taken, and it may be bonded to more. Me is methyl.", "surface": "hydroxylated α-Al₂O₃(0001), with 15.3 bridging OH per nm², carrying the product of O–H* + AlMe₂Cl → O–AlMeCl* + CH₄. Its Al atom is bonded to one O and two OH of the face's own", "molecules": ["AlMe₂Cl, chlorodimethylaluminium (DMAC)", "N₂O, nitrous oxide"], "series": [{"series": "on several surfaces: first AlMe₂Cl monomer binds at X–H and loses Me as CH₄; and in this step N₂O puts one oxygen into the grafted atom's bond to Me", "what_changes": "the surface", "here": "hydroxylated α-Al₂O₃(0001), with 15.3 bridging OH per nm²"}, {"series": "on hydroxylated α-Al₂O₃(0001), with 15.3 bridging OH per nm²: first a precursor of Al binds at O–H and loses Me as CH₄; and in this step N₂O puts one oxygen into the grafted atom's bond to Me", "what_changes": "the rest of the precursor", "here": "AlMe₂Cl monomer"}, {"series": "on hydroxylated α-Al₂O₃(0001), with 15.3 bridging OH per nm²: first AlMe₂Cl monomer binds at O–H and loses Me as CH₄; and in this step a molecule puts one oxygen into the grafted atom's bond to Me", "what_changes": "the molecule", "here": "N₂O"}], "method": {"slab": "The slab was cut from the bulk crystal, with 4 Al–O₃–Al layers, of which the lowest is held. Each outer Al was replaced by three H. Its back is bare and relaxed. The cell has r²SCAN+rVV10's own lattice constants. For this record DFT relaxed all but the 35 held atoms of the slab's 159 (Al₅₀CH₂₃O₈₄Cl), in a periodic cell of 12.58 by 12.58 Å at 120° (1.37 nm²) that is 22.5 Å high. Any DFT that went into making the slab beforehand, as for its lattice constants, was done in our DFT code, another plane-wave PAW code.", "dft": "Plane-wave PAW DFT in VASP 6.6.1, with a cutoff of 500 eV, the Γ point alone, Gaussian smearing of 0.01 eV and a dipole correction. Each gas is one molecule in a box, at the same cutoff. The PAW datasets are VASP's Al, C_GW_new, Cl_h, H_GW, N_GW_new and O_GW_new, whose projectors are applied in real space on slabs. Structures were converged on r²SCAN+rVV10's own forces, to 0.03 eV/Å unless a doubt says otherwise, by our optimiser, in which a learned potential only chooses the next point. Each energy is then a single point from a fresh start, with its total moment held at a whole number. Where a closed shell on a slab had orbitals that polarise easily, or a narrow gap, a start with opposed moments was tried too, and a triplet if that won, if the gap was narrow or, in r²SCAN+rVV10, if one atom had filled and empty levels close together. A molecule with a small gap was tried at other total moments. Other methods began from r²SCAN+rVV10's moments, and on a slab kept an open shell's total. The lowest state is given, and that search can miss a lower one. The values in HSE06-D3(BJ), rev-vdW-DF2 and RPBE are such single points on r²SCAN+rVV10's structures, and not those methods' own minima or saddles. RPBE has no dispersion term, so can put a state that dispersion binds, as it does a large adsorbed molecule, far too high. Short launches in RPBE start each run, seed its spins, and print the charges of r²SCAN+rVV10's orbitals, which they then hold still. Their energies and forces, of which VASP can warn, aren't used.", "search": "Paths were searched with the potential PET-MAD (PET-MAD-S 1.6, learned from r²SCAN without spin), with D3(BJ) added. From 1 choice of reacting atoms it relaxed 224 poses with the bonds half made, tried to climb from 32 of them to saddles, and drove the bonds from 20 other starts, and found 19 paths, repeats included. A second learned potential made 151 further searches for saddles and relaxed 200 poses of the adsorbed gas. 2 of the lowest paths were then tried in DFT. The record gives one that runs downhill from the gas if there is one, and otherwise the lowest, preferring those without side reactions. Each saddle has a negative curvature in DFT, and was followed down on both sides. A lower path, or another reaction altogether, may exist. Any barrier between the gas and the path's start wasn't searched for in DFT.", "zero_point_terms": "They are harmonic, from the vibrations of 14 atoms at and around the reacting bonds, with all the others held. Each is for r²SCAN+rVV10's own states, and needn't suit a method whose value is between others. DFT's are from central differences of 0.03 Å, which soften the turning of an X–H, so that a free H₂'s or HF's reads up to about 200i cm⁻¹. "}, "known_errors": ["This sort of step hasn't been checked against measurements. Where 17 of our saddles' energies from the gas were set against experiments, mostly for small molecules on silicon and metals, r²SCAN+rVV10 was off by 0.38 eV on average (70% of their mean size), and too low in 16. On the same structures the error was 0.30 eV (55%) in rev-vdW-DF2, 0.28 eV (51%) in RPBE. These checks, and any counts of repeated searches, are from calculations in our DFT code, another code. On our DFT code's structures for 81 cases, VASP's barriers and energies differed from that code's by a mean 0.016 eV in r²SCAN+rVV10 (1.4% of their mean size), by 0.009 eV or less in HSE06-D3(BJ) and RPBE (under 1%), and by 0.031 eV in rev-vdW-DF2 (3%). In the 38 quickest of 64 cases that were repeated whole, r²SCAN+rVV10's values differed by a median 0.013 eV (1%). But three of those searches ended with another path or site, and had values up to fourfold, or 1.5 eV, apart.", "In 97 random steps of this kind, searched with one potential, a second search with twice the tries found a path more than 0.1 eV lower, or one with no barrier, in 16, where barriers averaged 0.9 eV. Three slower ones hadn't ended, and neither search can find a mechanism that wasn't among its routes.", "In our DFT code, a finer k-mesh moved barriers and reaction energies by under 0.01 eV on average (under 1%), and by 0.17 eV at most.", "Energies are electronic ones, extrapolated to no smearing, with no zero-point, thermal or entropy terms and no spin–orbit coupling. They hold for this slab and coverage, and the slab's size wasn't varied for this case."], "reacting_bonds": {"site_and_mechanism": "with the oxygen entering the bond", "bonds_to_form": ["Al154–O162", "C155–O162"], "bonds_to_break": ["Al154–C155", "O162–N161"]}, "outcome": "One saddle was found on the path.", "values": [{"quantity": "barrier", "definition": "The energy of the saddle less that of the path's start.", "eV": {"r²SCAN+rVV10": 1.61, "HSE06-D3(BJ)": 2.0, "rev-vdW-DF2": 1.48, "RPBE": 1.81}, "agreement": "The slab's 3 methods with dispersion span 0.52 eV, or 32% of r²SCAN+rVV10's value.", "zero_point_term_to_add_eV": {"r²SCAN+rVV10": -0.06}}, {"quantity": "saddle's energy from the gas", "definition": "The energy of the saddle less that of the reactants apart. It's negative where the saddle lies below the gas's level.", "eV": {"r²SCAN+rVV10": 1.23, "HSE06-D3(BJ)": 1.64, "rev-vdW-DF2": 1.15, "RPBE": 1.89}, "agreement": "The slab's 3 methods with dispersion agree on the sign, and span 0.49 eV, or 40% of r²SCAN+rVV10's value. RPBE, without dispersion, has the same sign as r²SCAN+rVV10.", "zero_point_term_to_add_eV": {"r²SCAN+rVV10": -0.04}}, {"quantity": "reverse barrier", "definition": "The energy of the saddle less that of the path's end.", "eV": {"r²SCAN+rVV10": 4.89, "HSE06-D3(BJ)": 5.38, "rev-vdW-DF2": 4.62, "RPBE": 4.93}, "agreement": "The slab's 3 methods with dispersion span 0.76 eV, or 16% of r²SCAN+rVV10's value.", "zero_point_term_to_add_eV": {"r²SCAN+rVV10": -0.08}}, {"quantity": "largest rise", "definition": "Each method's own largest rise from one state to a later one, between the reactants and the products, among the states that it calculated. In r²SCAN+rVV10 it's from the path's start to the saddle.", "eV": {"r²SCAN+rVV10": 1.61, "HSE06-D3(BJ)": 2.0, "rev-vdW-DF2": 1.48, "RPBE": 1.89}, "agreement": "The slab's 3 methods with dispersion span 0.52 eV, or 32% of r²SCAN+rVV10's value.", "zero_point_term_to_add_eV": {"r²SCAN+rVV10": -0.06}}, {"quantity": "adsorption energy", "definition": "The energy of the path's start less that of the reactants apart. It's negative where the gas binds, before it reacts. Only places near the reacting sites were searched.", "eV": {"r²SCAN+rVV10": -0.38, "HSE06-D3(BJ)": -0.36, "rev-vdW-DF2": -0.32, "RPBE": 0.08}, "agreement": "The slab's 3 methods with dispersion agree on the sign, and span 0.06 eV, or 16% of r²SCAN+rVV10's value. RPBE, without dispersion, has the opposite sign to r²SCAN+rVV10.", "zero_point_term_to_add_eV": {"r²SCAN+rVV10": 0.02}}, {"quantity": "reaction energy", "definition": "The energy of the products apart less that of the reactants apart. It's negative where the step releases energy. The surface after was relaxed from this path's end, and may not be in its lowest form.", "eV": {"r²SCAN+rVV10": -3.48, "HSE06-D3(BJ)": -3.54, "rev-vdW-DF2": -3.31, "RPBE": -3.09}, "agreement": "The slab's 3 methods with dispersion agree on the sign, and span 0.23 eV, or 7% of r²SCAN+rVV10's value. RPBE, without dispersion, has the same sign as r²SCAN+rVV10.", "zero_point_term_to_add_eV": {"r²SCAN+rVV10": 0.03}}, {"quantity": "reaction energy before anything leaves", "definition": "The energy of the path's end less that of the reactants apart.", "eV": {"r²SCAN+rVV10": -3.66, "HSE06-D3(BJ)": -3.73, "rev-vdW-DF2": -3.47, "RPBE": -3.04}, "agreement": "The slab's 3 methods with dispersion agree on the sign, and span 0.26 eV, or 7% of r²SCAN+rVV10's value. RPBE, without dispersion, has the same sign as r²SCAN+rVV10.", "zero_point_term_to_add_eV": {"r²SCAN+rVV10": 0.04}}, {"quantity": "desorption energy of what leaves", "definition": "The energy of the products apart less that of the path's end. It includes the surface's relaxation afterwards, and no barrier to it was searched for.", "eV": {"r²SCAN+rVV10": 0.18, "HSE06-D3(BJ)": 0.2, "rev-vdW-DF2": 0.16, "RPBE": -0.05}, "agreement": "The slab's 3 methods with dispersion agree on the sign, and span 0.04 eV, or 22% of r²SCAN+rVV10's value. RPBE, without dispersion, has the opposite sign to r²SCAN+rVV10.", "zero_point_term_to_add_eV": {"r²SCAN+rVV10": -0.01}}], "rate_constants": {"about": "log₁₀ of rates in s⁻¹ over one saddle at one site, by harmonic transition-state theory. Each takes its method's energies, and r²SCAN+rVV10's quantum vibrations of the atoms that the zero-point terms cover, with those under 50 cm⁻¹ raised to that. The spread is that of the methods with dispersion. It isn't the whole error, since tunnelling, other paths, anharmonic motion and the other atoms' entropy are left out. None is given where a barrier is too low for the theory, or from a molecule that the method binds by under 3kT. They haven't been checked against measurements, and aren't rates of growth or etching.", "tables": [{"of": "From the gas over the saddle. It's for a free site and an ideal gas at 1 Torr, and holds while adsorbed molecules mostly desorb again. None is given where they would mostly fill the site.", "rates": [{"celsius": 100, "log10_per_second": {"r²SCAN+rVV10": -14.5, "HSE06-D3(BJ)": -20.1, "rev-vdW-DF2": -13.5, "RPBE": -23.5}, "spread_in_decades": 6.6}, {"celsius": 200, "log10_per_second": {"r²SCAN+rVV10": -11.0, "HSE06-D3(BJ)": -15.4, "rev-vdW-DF2": -10.2, "RPBE": -18.1}, "spread_in_decades": 5.2}, {"celsius": 300, "log10_per_second": {"r²SCAN+rVV10": -8.7, "HSE06-D3(BJ)": -12.3, "rev-vdW-DF2": -8.0, "RPBE": -14.5}, "spread_in_decades": 4.3}, {"celsius": 400, "log10_per_second": {"r²SCAN+rVV10": -7.1, "HSE06-D3(BJ)": -10.2, "rev-vdW-DF2": -6.5, "RPBE": -12.0}, "spread_in_decades": 3.7}]}, {"of": "From the path's start over the saddle. The molecule can desorb instead, so this doesn't rank gases by how readily they react.", "rates": [{"celsius": 100, "log10_per_second": {"r²SCAN+rVV10": -9.5, "HSE06-D3(BJ)": -14.8, "rev-vdW-DF2": -7.7, "RPBE": null}, "spread_in_decades": 7.1}, {"celsius": 200, "log10_per_second": {"r²SCAN+rVV10": -5.0, "HSE06-D3(BJ)": -9.2, "rev-vdW-DF2": -3.6, "RPBE": null}, "spread_in_decades": 5.6}, {"celsius": 300, "log10_per_second": {"r²SCAN+rVV10": -2.1, "HSE06-D3(BJ)": -5.6, "rev-vdW-DF2": -1.0, "RPBE": null}, "spread_in_decades": 4.6}, {"celsius": 400, "log10_per_second": {"r²SCAN+rVV10": -0.1, "HSE06-D3(BJ)": -3.0, "rev-vdW-DF2": 0.9, "RPBE": null}, "spread_in_decades": 3.9}]}, {"of": "Backwards from the path's end over the saddle. The molecule can desorb instead, so this doesn't rank gases by how readily they react.", "rates": [{"celsius": 100, "log10_per_second": {"r²SCAN+rVV10": -54.6, "HSE06-D3(BJ)": -61.1, "rev-vdW-DF2": -50.9, "RPBE": null}, "spread_in_decades": 10.2}, {"celsius": 200, "log10_per_second": {"r²SCAN+rVV10": -40.9, "HSE06-D3(BJ)": -46.0, "rev-vdW-DF2": -38.0, "RPBE": null}, "spread_in_decades": 8.0}, {"celsius": 300, "log10_per_second": {"r²SCAN+rVV10": -32.0, "HSE06-D3(BJ)": -36.2, "rev-vdW-DF2": -29.6, "RPBE": null}, "spread_in_decades": 6.6}, {"celsius": 400, "log10_per_second": {"r²SCAN+rVV10": null, "HSE06-D3(BJ)": -29.3, "rev-vdW-DF2": null, "RPBE": null}}]}]}, "notes": ["A separate search over sites and conformers found no product of this equation alone that lies more than 0.05 eV below this path's.", "HSE06-D3(BJ)'s exact exchange is on VASP's coarser grid (PRECFOCK = Fast). "], "states": {"about": "All of these are r²SCAN+rVV10's, unless a key names another method. An atom's number is its place in the cell, and a bonded neighbour is any atom within about 1.3 times the sum of the covalent radii, which at a saddle can be a mere contact. Energies count from the surface before the step, with any arriving gas far away. An imaginary wavenumber is from DFT's curvature along a direction that the optimiser's model gave, so its size is roughly a lower limit. Stiff vibrations are the harmonic ones above 1300 cm⁻¹, of the atoms around the reacting bonds alone. A slab's gap and edges are those of the whole thin slab at its k-points, surface states and underside included, so they aren't the material's own. Where a molecule has no bound empty level, its LUMO is a state of its box. The dipole is the whole cell's, and is positive where its positive end is on top. Bader's charges are from VASP's smooth valence density, in basins that critic2 found, and in tests lay up to 0.23 e from those of our DFT code (about 6% of Si's, and 10% of H's). Bader's charges are left out where their basins were doubtful, and on a slab with covalent bonds between like atoms, where their signs can mislead. Hirshfeld's are on another scale, and are usually several times smaller. ", "in_order": [{"state": "the surface before the step", "is": "a minimum", "lengths_Å": {"Al154–C155": 2.0}, "stiff_vibrations_per_cm": [1448, 1455, 2961, 3031, 3063, 3565, 3720], "bonded_neighbours_Å": {"Al154": "O128 1.74, O116 1.92, O124 2.05, C155 2.00, Cl159 2.38", "C155": "H156 1.10, H158 1.10, H157 1.10, Al154 2.00"}, "bader_charges_e": {"Al154": 2.43, "C155": -0.59}, "hirshfeld_charges_e": {"Al154": 0.46, "C155": -0.28}, "gap_eV": {"r²SCAN+rVV10": 4.96, "HSE06-D3(BJ)": 5.56}, "band_edges_from_the_vacuum_eV": {"r²SCAN+rVV10": {"highest_filled": -6.27, "lowest_empty": -1.31}, "HSE06-D3(BJ)": {"highest_filled": -6.87, "lowest_empty": -1.31}}, "dipole_e_Å": -0.02}, {"state": "the arriving gas", "is": "a molecule of N₂O", "lengths_Å": {"O162–N161": 1.18}, "stiff_vibrations_per_cm": [1355, 2382], "bonded_neighbours_Å": {"N161": "N160 1.13, O162 1.18", "O162": "N161 1.18"}, "bader_charges_e": {"N161": 0.11, "O162": -0.4}, "hirshfeld_charges_e": {"N161": 0.21, "O162": -0.12}, "homo_lumo_gap_eV": {"r²SCAN+rVV10": 7.38, "HSE06-D3(BJ)": 8.59}}, {"state": "the path's start", "is": "a minimum", "energy_eV": -0.38, "lengths_Å": {"Al154–O162": 4.23, "C155–O162": 3.62, "Al154–C155": 2.0, "O162–N161": 1.18}, "bonded_neighbours_Å": {"Al154": "O128 1.74, O116 1.92, O124 2.04, C155 2.00, Cl159 2.38", "C155": "H158 1.10, H156 1.10, H157 1.10, Al154 2.00", "N161": "N160 1.13, O162 1.18", "O162": "N161 1.18"}, "bader_charges_e": {"Al154": 2.43, "C155": -0.62, "N161": 0.14, "O162": -0.42, "sum over the atoms from the gas": -0.01}, "hirshfeld_charges_e": {"Al154": 0.45, "C155": -0.28, "N161": 0.23, "O162": -0.07}, "gap_eV": {"r²SCAN+rVV10": 4.31, "HSE06-D3(BJ)": 5.41}, "dipole_e_Å": 0.0}, {"state": "the saddle", "is": "a saddle", "energy_eV": 1.23, "lengths_Å": {"Al154–O162": 1.97, "C155–O162": 2.19, "Al154–C155": 2.2, "O162–N161": 1.46}, "angles_deg": {"C155–Al154–O162": 63, "N161–O162–Al154": 118, "Al154–C155–O162": 53, "N161–O162–C155": 161}, "imaginary_wavenumber_per_cm": 746, "stiff_vibrations_per_cm": [1413, 1461, 2142, 2979, 3105, 3189, 3574, 3692], "bonded_neighbours_Å": {"Al154": "O128 1.77, O116 1.93, O162 1.97, O124 2.00, C155 2.20, Cl159 2.35", "C155": "H158 1.08, H157 1.09, H156 1.10, Al154 2.20", "N161": "N160 1.12, O162 1.46", "O162": "N161 1.46, Al154 1.97"}, "bader_charges_e": {"Al154": 2.47, "C155": -0.38, "N161": 0.05, "O162": -0.61}, "hirshfeld_charges_e": {"Al154": 0.42, "C155": -0.18, "N161": 0.13, "O162": -0.14}, "gap_eV": {"r²SCAN+rVV10": 2.37, "HSE06-D3(BJ)": 3.1}, "dipole_e_Å": 0.02}, {"state": "the path's end", "is": "a minimum", "energy_eV": -3.66, "lengths_Å": {"Al154–O162": 1.78, "C155–O162": 1.41, "Al154–C155": 2.91, "O162–N161": 4.26}, "bonded_neighbours_Å": {"Al154": "O128 1.73, O162 1.78, O116 1.92, O124 1.99, Cl159 2.31", "C155": "H158 1.10, H157 1.10, H156 1.10, O162 1.41", "N161": "N160 1.10", "O162": "C155 1.41, Al154 1.78"}, "bader_charges_e": {"Al154": 2.48, "C155": 0.61, "N161": -0.03, "O162": -1.37}, "hirshfeld_charges_e": {"Al154": 0.48, "C155": -0.05, "N161": 0.03, "O162": -0.27}, "gap_eV": {"r²SCAN+rVV10": 4.24, "HSE06-D3(BJ)": 5.7}, "dipole_e_Å": 0.14}, {"state": "the surface after the step", "is": "a minimum", "lengths_Å": {"Al154–O162": 1.78, "C155–O162": 1.41, "Al154–C155": 2.91}, "stiff_vibrations_per_cm": [1471, 1479, 1491, 2969, 3027, 3044, 3583, 3590], "bonded_neighbours_Å": {"Al154": "O128 1.73, O162 1.78, O116 1.92, O124 1.99, Cl159 2.31", "C155": "H158 1.10, H157 1.10, H156 1.10, O162 1.41", "O162": "C155 1.41, Al154 1.78"}, "bader_charges_e": {"Al154": 2.48, "C155": 0.6, "O162": -1.37}, "hirshfeld_charges_e": {"Al154": 0.49, "C155": -0.05, "O162": -0.27}, "gap_eV": {"r²SCAN+rVV10": 5.17, "HSE06-D3(BJ)": 5.96}, "band_edges_from_the_vacuum_eV": {"r²SCAN+rVV10": {"highest_filled": -6.31, "lowest_empty": -1.14}, "HSE06-D3(BJ)": {"highest_filled": -7.12, "lowest_empty": -1.15}}, "dipole_e_Å": 0.13}, {"state": "the leaving gas", "is": "a molecule of N₂", "stiff_vibrations_per_cm": [2477], "bonded_neighbours_Å": {"N161": "N160 1.10"}, "hirshfeld_charges_e": {"N161": 0.0}, "homo_lumo_gap_eV": {"r²SCAN+rVV10": 9.08, "HSE06-D3(BJ)": 10.75}}]}, "structures": {"about": "Positions in Å of the reacting groups and the atoms that hold them, with the vacuum along +z. The slab is periodic in its plane, so two bonded atoms may be printed a cell apart. The minima and saddles are r²SCAN+rVV10's.", "the path's start": "O116 6.00 5.24 12.79; O124 4.24 7.31 12.61; O128 3.20 4.67 12.61; Al154 4.30 5.54 13.63; C155 3.53 6.57 15.17; H156 2.82 5.90 15.68; H157 3.01 7.52 15.00; H158 4.29 6.77 15.93; Cl159 5.08 3.94 15.20; N160 8.08 7.22 15.35; N161 7.25 7.98 15.36; O162 6.38 8.78 15.38", "the saddle": "O116 6.01 5.19 12.76; O124 4.19 7.29 12.66; O128 3.23 4.70 12.61; Al154 4.35 5.57 13.67; C155 2.98 6.32 15.22; H156 2.29 5.50 14.95; H157 2.57 7.31 15.04; H158 3.25 6.20 16.27; Cl159 4.92 3.87 15.18; N160 7.42 6.15 15.50; N161 6.55 6.80 15.21; O162 5.10 6.82 15.01", "the path's end": "O116 5.99 5.23 12.75; O124 4.24 7.30 12.62; O128 3.20 4.66 12.59; Al154 4.30 5.56 13.58; C155 3.06 6.35 16.10; H156 2.56 5.39 16.24; H157 2.38 7.15 16.42; H158 3.94 6.36 16.75; Cl159 5.09 4.13 15.22; N160 8.08 7.18 15.43; N161 7.33 7.91 15.76; O162 3.41 6.57 14.75"}, "run_times": ["search for the lowest product with the learned potential PET-MAD and D3(BJ), 2 runs (162 to 164 atoms): 659 to 826 s each on 16 vCPUs (AMD EPYC).", "first guesses at the step's saddles with the learned potential PET-MAD and D3(BJ), 2 runs (162 to 164 atoms): 427 to 744 s each on 16 vCPUs (AMD EPYC).", "relaxations with a learned potential, and not DFT, 3 runs (159 to 162 atoms): 34 to 46 s each on one shared H100.", "checks of the proposed structures with the learned potential PET-MAD and D3(BJ), 3 runs (162 to 164 atoms): 50 to 211 s each on 8 vCPUs (AMD EPYC, Intel Xeon).", "r²SCAN+rVV10 relaxation in VASP, with the learned potential PET-MAD choosing the steps (154 atoms): 700 s on 16 vCPUs (AMD EPYC).", "r²SCAN+rVV10 single point in VASP, after a rough start in RPBE, 18 runs (154 to 162 atoms): 236 to 808 s each on 32 vCPUs (AMD EPYC, Intel Xeon).", "r²SCAN+rVV10 relaxation of a molecule in VASP, with the learned potential PET-MAD choosing the steps, 3 runs (2 to 10 atoms): 86 to 507 s each on 8 vCPUs (AMD EPYC, Intel Xeon).", "r²SCAN+rVV10 single point of a molecule in VASP, after a rough start in RPBE, 3 runs (2 to 10 atoms): 79 to 121 s each on 8 vCPUs (AMD EPYC, Intel Xeon).", "r²SCAN+rVV10 relaxation in VASP, with the learned potential PET-MAD choosing the steps, 14 runs (159 to 162 atoms): 362 to 2,142 s each on 32 vCPUs (AMD EPYC, Intel Xeon).", "relaxations with the learned potential PET-MAD and D3(BJ) (159 atoms): 209 s on 16 vCPUs (Intel Xeon).", "search for the step's paths with the learned potential PET-MAD and D3(BJ) (162 atoms): 8,954 s on 16 vCPUs (AMD EPYC).", "searches for saddles and their ends with a learned potential, and not DFT, 3 runs (162 atoms): 22 to 129 s each on one shared H100.", "turning groups about their bonds, with no energies: 3 s on 4 vCPUs (AMD EPYC).", "r²SCAN+rVV10 search for saddles and their ends in VASP, with the learned potential PET-MAD choosing the steps (162 atoms): 5,518 s on 32 vCPUs (AMD EPYC).", "rev-vdW-DF2 single point of a molecule in VASP, after a rough start in RPBE, 2 runs (2 to 3 atoms): 33 s each on 8 vCPUs (Intel Xeon).", "RPBE single point of a molecule in VASP, after a rough start in RPBE, 2 runs (2 to 3 atoms): 15 to 21 s each on 8 vCPUs (Intel Xeon).", "HSE06-D3(BJ) single point of a molecule in VASP, after a rough start in RPBE, 2 runs (2 to 3 atoms): 19 to 31 s each on 8 vCPUs (AMD EPYC, Intel Xeon).", "rev-vdW-DF2 single point in VASP, after a rough start in RPBE, 5 runs (159 to 162 atoms): 253 to 710 s each on 16 vCPUs (AMD EPYC, Intel Xeon).", "RPBE single point in VASP, after a rough start in RPBE, 5 runs (159 to 162 atoms): 161 to 482 s each on 16 vCPUs (AMD EPYC, Intel Xeon).", "HSE06-D3(BJ) single point in VASP, after a rough start in RPBE, 5 runs (159 to 162 atoms): 499 to 5,948 s each on 32 vCPUs (AMD EPYC, Intel Xeon).", "r²SCAN+rVV10 force constants by finite differences in VASP, 5 runs (159 to 162 atoms): 6,080 to 15,990 s each on 32 vCPUs (AMD EPYC).", "r²SCAN+rVV10 force constants by finite differences in VASP, 2 runs (2 to 3 atoms): 285 to 437 s each on 8 vCPUs (Intel Xeon)."]}